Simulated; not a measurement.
{"formula": "Sr2CaBiO6", "space_group": "R-3", "property": "electric field gradients and quadrupole couplings", "method": {"name": "r²SCAN", "program": "dft", "known_error": "In our tests on 74 crystals, none a known magnet or with a U, 83 quadrupole couplings lay typically 10% from the measured ones, but small ones can be far off, and in four salts with nearly degenerate d orbitals Fe's Mössbauer splittings were mostly 1.6 to 3 times too large."}, "notes": ["The gradients are for atoms at rest. Vzz is the tensor's principal value of largest size. A coupling is the size of eQVzz/h, for the isotope's tabulated quadrupole moment Q (Stone, IAEA, INDC(NDS)-0833, 2021, and for Bi arXiv:2503.19488). The gradients are calculated with harder PAW data than usual, which can change the gradients at elements other than Bi by about a tenth.", "Spin–orbit coupling is left out, which can move the gradients at and beside Bi. In our tests it moved some heavy elements' by next to nothing, and Bi's in Bi₂Se₃ by over half.", "The gradients are those of the magnetic state, whose order, uneven filling of the orbitals or slight distortion can give a site a gradient or an asymmetry that the structure's symmetry forbids. Where it makes a site's atoms differ, the largest is given. An NQR line leaves out the hyperfine field of that order, which would split it.", "The remaining notes are on the crystal's structure and ground state.", "r²SCAN can give a metal moments that are too large, or that the real one lacks, and can choose the wrong order."], "caution": "Some of these results are doubtful; see the notes after them.", "values": {"sites": {"Sr": {"Vzz_1e21_V_per_m2": 6.65, "asymmetry": 0.0, "isotope": "87Sr", "quadrupole_coupling_size_MHz": 49.0, "highest_NQR_line_MHz": 8.17}, "Ca": {"Vzz_1e21_V_per_m2": 1.78, "asymmetry": 0.0, "isotope": "43Ca", "quadrupole_coupling_size_MHz": 1.75, "highest_NQR_line_MHz": 0.376}, "Bi": {"Vzz_1e21_V_per_m2": 0.5, "asymmetry": 0.0, "Vzz_axis": "along c", "isotope": "209Bi", "quadrupole_coupling_size_MHz": 5.15, "highest_NQR_line_MHz": 0.858}, "O": {"Vzz_1e21_V_per_m2": 6.76, "asymmetry": 0.13, "isotope": "17O", "quadrupole_coupling_size_MHz": 4.19, "highest_NQR_line_MHz": 1.25}}}, "structure": {"cell": {"a": 6.057, "c": 14.346}, "sites": [["Sr", "6c", 0, 0, 0.2582], ["Ca", "3a", 0, 0, 0], ["Bi", "3b", 0, 0, 0.5], ["O", "18f", 0.0235, 0.4238, 0.2499]], "relaxed_in": "r²SCAN", "starting_structure": "a calculated one from the Open Quantum Materials Database"}, "ground_state": {"method": "r²SCAN", "program": "dft", "energy_above_hull_meV_per_atom": 98, "magnetic_order": "ferromagnetic"}, "notes_on_the_results": {"notes": ["By Löwdin's projections, Bi's p orbital along the axis of Vzz holds 0.57 electrons, and the two across it 0.57 each on average. These counts move charge from anions to cations, so they compare only between sites with like neighbours, and to about 0.03 electron. In our tests an imbalance of under 0.2 electron followed the gradient poorly.", "At Sr, Ca and O, a coarser mesh of k-points may change the gradient by up to a quarter, or by 0.04 × 10²¹ V/m² where it is small.", "The remaining notes are on the crystal's structure and ground state.", "The crystal's carriers and moments are those of holes in its anions' p bands. A functional without exact exchange spreads such holes too far, and so can a hybrid on the same symmetric structure. A real crystal would probably trap them, on single anions or in bonds between two, and not be a magnetic metal."]}, "run_times": {"this_property": ["r²SCAN single point with electric field gradients, 2 runs (10 atoms, spin-polarised, 800 eV cutoff): 44 s (11×11×11 k-mesh) and 3.1 min (14×14×14 k-mesh) on 16 vCPUs.", "r²SCAN single point (10 atoms, 640 k-points, spin-polarised): 26 s on 16 vCPUs (Intel Xeon).", "Together these used 68 vCPU-minutes."]}}